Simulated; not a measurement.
{"series": "Responses to fields and strains: ZrO2 with 2n Eu on cation sites and n anion vacancies, in a cell of 32 formula units, stress-free", "what_changes": "the number n", "about": "These values are gathered from the members' own records, and the series may have further members that aren't given here. A pair of members is compared in the methods that have both. The methods disagree on it if two put it in opposite orders, each by more than any stated margin, and it's otherwise too close to tell if one is within that margin. Signs are counted likewise. A percentage is null where the mean size is within the margin. Agreement between methods doesn't show that they're right.", "quantities": [{"quantity": "the polar phase's mean static permittivity", "methods_and_checks": ["DFT, for one domain at 0 K, from structures that the learned potential PET-MAD proposed. Each functional has its own relaxations. Against measurements, the static permittivity of stress-free cells in r²SCAN+rVV10 had errors of −31 to +145% (8 values) in HfO2 and its alloys and −11 to +27% (6 values) in ZrO2 and its alloys."], "members": [{"member": "n = 0 (Zr32O64)", "r²SCAN+rVV10": 25.0, "r²SCAN": 25.8, "PBEsol": 26.4, "LDA": 24.5, "HSE06": 24.8}, {"member": "n = 1 (Zr30Eu2O63)", "r²SCAN+rVV10": 27.2, "r²SCAN": 27.6, "PBEsol": 28.1, "LDA": 29.4, "HSE06": 26.5}, {"member": "n = 2 (Zr28Eu4O62)", "note": "Its own record lists a doubt. Of two searches for the stress-free polar phase, before any neutral vacancy was added, the less distorted cell was kept, which lay 17% of the way to another phase or variant. The other, at 44%, was 22 meV per formula unit lower in r²SCAN+rVV10.", "r²SCAN+rVV10": 27.2, "r²SCAN": 27.3, "PBEsol": 28.2, "LDA": 35.1, "HSE06": 26.1}], "agreement": {"margin": 0.3, "all methods": {"on_each_member's_sign": {"agree": 3, "disagree": 0}, "on_each_pair's_order": {"agree": 2, "disagree": 1}}, "r²SCAN against r²SCAN+rVV10": {"on_each_member's_sign": {"agree": 3, "disagree": 0}, "on_each_pair's_order": {"agree": 2, "disagree": 0, "too_close_to_tell": 1}, "mean_difference": 0.433, "mean_absolute_difference_as_percent_of_the_mean_size": 1.6, "mean_absolute_difference_in_changes_between_members_as_percent_of_their_mean_size": 31.8}, "PBEsol against r²SCAN+rVV10": {"on_each_member's_sign": {"agree": 3, "disagree": 0}, "on_each_pair's_order": {"agree": 2, "disagree": 0, "too_close_to_tell": 1}, "mean_difference": 1.1, "mean_absolute_difference_as_percent_of_the_mean_size": 4.2, "mean_absolute_difference_in_changes_between_members_as_percent_of_their_mean_size": 22.7}, "LDA against r²SCAN+rVV10": {"on_each_member's_sign": {"agree": 3, "disagree": 0}, "on_each_pair's_order": {"agree": 2, "disagree": 0, "too_close_to_tell": 1}, "mean_difference": 3.2, "mean_absolute_difference_as_percent_of_the_mean_size": 13.4, "mean_absolute_difference_in_changes_between_members_as_percent_of_their_mean_size": 381.8}, "HSE06 against r²SCAN+rVV10": {"on_each_member's_sign": {"agree": 3, "disagree": 0}, "on_each_pair's_order": {"agree": 2, "disagree": 0, "too_close_to_tell": 1}, "mean_difference": -0.667, "mean_absolute_difference_as_percent_of_the_mean_size": 2.5, "mean_absolute_difference_in_changes_between_members_as_percent_of_their_mean_size": 40.9}}}, {"quantity": "the polar phase's e33, in C/m²", "methods_and_checks": ["DFT, for one domain at 0 K, from structures that the learned potential PET-MAD proposed. Each functional has its own relaxations. Signs are for an axis along the polarisation, as counted from the fluorite structure. This quantity wasn't checked against measurements in HfO2 or ZrO2."], "members": [{"member": "n = 0 (Zr32O64)", "r²SCAN+rVV10": -1.66, "r²SCAN": -1.48, "PBEsol": -1.56, "LDA": -1.78, "HSE06": -1.41}, {"member": "n = 1 (Zr30Eu2O63)", "r²SCAN+rVV10": -1.2, "r²SCAN": -0.99, "PBEsol": -1.11, "LDA": -1.14, "HSE06": -0.83}, {"member": "n = 2 (Zr28Eu4O62)", "note": "Its own record lists a doubt. Of two searches for the stress-free polar phase, before any neutral vacancy was added, the less distorted cell was kept, which lay 17% of the way to another phase or variant. The other, at 44%, was 22 meV per formula unit lower in r²SCAN+rVV10.", "r²SCAN": -0.9, "PBEsol": -1.03, "LDA": -0.43, "HSE06": -0.8}]}, {"quantity": "the polar phase's d33 with its plane clamped, in pm/V", "methods_and_checks": ["DFT, for one domain at 0 K, from structures that the learned potential PET-MAD proposed. Each functional has its own relaxations. Signs are for an axis along the polarisation, as counted from the fluorite structure. This quantity wasn't checked against measurements in HfO2 or ZrO2."], "members": [{"member": "n = 0 (Zr32O64)", "r²SCAN+rVV10": -4.43, "r²SCAN": -3.9, "PBEsol": -4.29, "LDA": -4.76, "HSE06": -3.56}, {"member": "n = 1 (Zr30Eu2O63)", "r²SCAN+rVV10": -3.21, "r²SCAN": -2.64, "PBEsol": -3.08, "LDA": -3.03, "HSE06": -2.12}, {"member": "n = 2 (Zr28Eu4O62)", "note": "Its own record lists a doubt. Of two searches for the stress-free polar phase, before any neutral vacancy was added, the less distorted cell was kept, which lay 17% of the way to another phase or variant. The other, at 44%, was 22 meV per formula unit lower in r²SCAN+rVV10.", "r²SCAN": -2.42, "PBEsol": -2.84, "LDA": -1.02, "HSE06": -2.09}]}, {"quantity": "the tetragonal phase's mean static permittivity", "methods_and_checks": ["DFT, for one domain at 0 K, from structures that the learned potential PET-MAD proposed. Each functional has its own relaxations. Against measurements, the static permittivity of stress-free cells in r²SCAN+rVV10 had errors of −31 to +145% (8 values) in HfO2 and its alloys and −11 to +27% (6 values) in ZrO2 and its alloys."], "members": [{"member": "n = 0 (Zr32O64)", "r²SCAN+rVV10": 48.7, "r²SCAN": 56.8, "PBEsol": 51.5, "LDA": 40.2, "HSE06": 52.3}, {"member": "n = 1 (Zr30Eu2O63)", "r²SCAN+rVV10": 41.8, "r²SCAN": 48.1, "PBEsol": 44.0, "LDA": 36.0, "HSE06": 45.0}, {"member": "n = 2 (Zr28Eu4O62)", "note": "In r²SCAN, PBEsol and HSE06 the tetragonal cell has distorted with the cell's own period, and only 71 to 76% of the Hf and Zr that could have eight bonds keep them. That can halve its permittivity. In r²SCAN+rVV10 the tetragonal cell would deform if it were wholly free, so its permittivity is only that of a held cell. The other methods weren't tested for that.", "PBEsol": 37.5, "LDA": 35.6, "HSE06": 36.5}]}, {"quantity": "the monoclinic phase's mean static permittivity", "methods_and_checks": ["DFT, for one domain at 0 K, from structures that the learned potential PET-MAD proposed. Each functional has its own relaxations. Against measurements, the static permittivity of stress-free cells in r²SCAN+rVV10 had errors of −31 to +145% (8 values) in HfO2 and its alloys and −11 to +27% (6 values) in ZrO2 and its alloys."], "members": [{"member": "n = 0 (Zr32O64)", "r²SCAN+rVV10": 19.8, "r²SCAN": 20.1, "PBEsol": 20.6, "LDA": 19.5, "HSE06": 19.2}, {"member": "n = 1 (Zr30Eu2O63)", "r²SCAN+rVV10": 19.5, "r²SCAN": 20.0, "PBEsol": 20.4, "LDA": 19.2, "HSE06": 19.2}, {"member": "n = 2 (Zr28Eu4O62)", "r²SCAN+rVV10": 19.7, "r²SCAN": 20.2, "PBEsol": 20.6, "LDA": 19.3, "HSE06": 19.5}], "agreement": {"margin": 0.2, "all methods": {"on_each_member's_sign": {"agree": 3, "disagree": 0}, "on_each_pair's_order": {"agree": 0, "disagree": 0, "too_close_to_tell": 3}}, "r²SCAN against r²SCAN+rVV10": {"on_each_member's_sign": {"agree": 3, "disagree": 0}, "on_each_pair's_order": {"agree": 0, "disagree": 0, "too_close_to_tell": 3}, "mean_difference": 0.433, "mean_absolute_difference_as_percent_of_the_mean_size": 2.2, "mean_absolute_difference_in_changes_between_members_as_percent_of_their_mean_size": 66.7}, "PBEsol against r²SCAN+rVV10": {"on_each_member's_sign": {"agree": 3, "disagree": 0}, "on_each_pair's_order": {"agree": 0, "disagree": 0, "too_close_to_tell": 3}, "mean_difference": 0.867, "mean_absolute_difference_as_percent_of_the_mean_size": 4.4, "mean_absolute_difference_in_changes_between_members_as_percent_of_their_mean_size": 33.3}, "LDA against r²SCAN+rVV10": {"on_each_member's_sign": {"agree": 3, "disagree": 0}, "on_each_pair's_order": {"agree": 1, "disagree": 0, "too_close_to_tell": 2}, "mean_difference": -0.333, "mean_absolute_difference_as_percent_of_the_mean_size": 1.7, "mean_absolute_difference_in_changes_between_members_as_percent_of_their_mean_size": 33.3}, "HSE06 against r²SCAN+rVV10": {"on_each_member's_sign": {"agree": 3, "disagree": 0}, "on_each_pair's_order": {"agree": 0, "disagree": 0, "too_close_to_tell": 3}, "mean_difference": -0.367, "mean_absolute_difference_as_percent_of_the_mean_size": 1.9, "mean_absolute_difference_in_changes_between_members_as_percent_of_their_mean_size": 133.3}}}]}